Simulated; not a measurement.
{"film": "Pt", "face": "Pt(111)", "precursor": "PtF6", "co_reactants": ["HCHO"], "about": "A calculated cycle of thermal atomic layer deposition (ALD), in growth on one face of the film itself, so it says nothing of nucleation on another material. Its values are calculated, and use a measurement only where they say so. The precursor and the process may never have been tried, and volatility wasn't calculated. * marks an adsorbed species, (g) a gas and (s) a solid. Formulas show which atoms are joined, and no multiple bonds.", "caveat": "In rev-vdW-DF2's tests of this slab with Cl, CO and an adatom, a finer k-mesh than the energies' moved an energy of adsorption by up to 0.02 eV (1.5%), a wider cell (where the site was the same) by 0.03 eV (1.7%), and more held layers by 0.04 eV (2.7%), where the percentages are of those energies' mean size.", "series": ["Thermal ALD on Pt(111) with HCHO, in which the metal's precursor changes", "Thermal ALD on Pt(111) from PtF6, in which the co-reactant changes", "Thermal ALD from PtF6 and HCHO, in which the film or its face changes"], "conditions": "PtF6 at 10 Pa for 2 s, then HCHO at 100 Pa for 10 s, each followed by 5 s in vacuum.", "method": {"slab": "The slab was cut from the crystal at rev-vdW-DF2's lattice (a = 3.954 Å), and is 6.8 Å thick, with its lowest 50% of atoms held.", "dft": "Plane-wave PAW DFT in our DFT code. Each adsorbed fragment and each step was calculated alone on a slab about 11 to 14 Å wide. Learned potentials proposed poses and paths, and rev-vdW-DF2 gave the structures and the adsorbates' harmonic vibrations. r²SCAN+rVV10, optB88-vdW and RPBE are single points on those. optB88-vdW is close kin to rev-vdW-DF2, so their agreement shows little. RPBE has no dispersion, and can leave a molecule unbound on those structures, which acts as a false barrier to its landing, so its kinetics means little for bulky precursors.", "network": "The steps were listed by rule: the loss of each ligand, the scissions of small fragments, chosen transfers of H and of ligands, and the ways to volatile products. A step outside that list may be faster. A metal complex or silane that any of our cycles doses is taken only in the pose in which it lands, even where a step makes it on the face. Some have a form that is lower by 0.2 to about 2 eV, so such a step can be far too slow. No step here joins C* to C2*, which can matter. ", "rates": "Harmonic transition-state theory, on the adsorbates' own modes less a saddle's lowest, with those under 50 cm⁻¹ raised to that, and ideal gases with their full entropy. There's no tunnelling, and equivalent paths count once. Diffusion and a molecule's landing in its adsorbed state are assumed to have no barrier. An atom joins or leaves a solid, with no barrier, as a bare adatom. On a flat face a lone one usually lies well above the solid, so the last ligand may leave more easily at a real step or island. A metal atom can also do so with one of the face's O, as at a kink, and in a further run with one halogen. Either can give etching, which may or may not be real. Where DFT's layers of a compound film's own elements, or of Al or Zn, gather into islands, atoms also pass straight between those and the solids, which can speed etching as well as growth, though a step's values are a lone adatom's. Other atoms first have to leave theirs.", "simulation": "Our own mean-field rate equations, with 15 sites a nm² and nothing fitted to measurements, ran from the clean face for up to 100 cycles. Residues can go on building up for thousands, so even a growth that isn't marked as still changing may later fall, or stop. By-products never return, one with a metal, Si or B but no C or H leaves no faster than its vapour pressure in that functional allows (where it isn't also a reactant, and the calculated solids and 100 Pa of O2 can make it up; RPBE's is often many powers of ten above the others', and can give false etching), and the face keeps its structure. In a cycle, residues stay on top and block the face, and a solid that their chemical potentials favour is only noted. The precursor was also run by itself, on the steps that all its cycles on this face share, and once more with its metal's carbides, nitrides, oxides and phosphides free to grow and one atomic layer of the film within reach. Any carbon of its own can also become graphite, with no barrier, in a third such run, and in no other. In those three its own O, and its N except on a nitride, are crowded as its other fragments are. No other solid has a surface of its own, so the model can miss the growth of an oxide that ends a real window. The cycles ended sooner only where they repeated exactly, or were very slow to integrate. Any others are marked as still changing if their deposit varied by over 5% plus 0.005 atoms a nm² in the last 30, unless they swing. A swing's mean can depend on the time steps. Bare foreign adatoms that are under 1e-20 a site name no solid, unless the face also holds islands of them, or bare carbon chains.", "crowding": "A fragment's binding weakens as in DFT's layers of it, or of one with the same two or more atoms other than H, and steeply beyond the densest, which a small cell can make too sharp for a large ligand. Any other, and NH3, is raised by the layer's spreading pressure times its van der Waals footprint, and if it's volatile by at most its binding. Any attraction in DFT's layers is left out, unless single atoms gather into islands. A gas with a calculated vapour pressure counts as volatile above 1e-4 Pa, a sharp switch that can itself start or stop the growth. Only this cycle's own layers lend their curves, so another cycle on this face may crowd the same fragment differently. A molecule that may lie on top of the layer takes almost no room, so one that evaporates slowly can pile up past a layer. A metal complex's saddle is raised as its reactants are, and any other by the mean of its two sides. There are no hydrogen bonds between unlike species, so NH3 and H2O are hindered too much. In 5678 of our rev-vdW-DF2 calculations of a fragment or a saddle in a layer of another, made after this rule was chosen, the mean rise was 0.52 eV, and 0.80 eV by this rule, whose mean error was 0.50 eV (77% of the rises' mean size). 40% of those layers were of O, CO, Cl or F, and 75% on pure metals. A full layer can jam, since a step's products need their whole size in it, which can give a false lack of growth. Growth can be very sensitive to those sizes: making one residue 7% smaller cut one cycle's a hundredfold, and giving fragments that differ only in H their own sizes, in place of one, moved some onsets by over 200 K, in several functionals alike. The model also assumes that H crowds only H, that bare metal atoms crowd only each other, that a co-reactant's own O, N, halogen, Si, B, Al or Zn species crowd only each other (but for O beside a halide or oxide precursor), and that all the rest crowd each other. In DFT's layers those groups do crowd each other. The assumption stands in for a real layer's defects and for reactions on top of it, so the groups' amounts can add up to more than a real face holds. One further run has a single group."}, "checks_against_measurements": ["This model missed our pass mark against published processes (70% of each outcome right, and temperatures within 50 K, better than guessing their median and 75% in order). So did an earlier version, whose cases guided its changes. It ran at its own doses, on flat faces, and is fitted to no case, but wasn't built blind to any. Growth counted, self-limited or not, at any temperature that the paper tried, unless one foreign solid stayed favoured. The figures are rev-vdW-DF2's. Its new cases are too few for a pass. Of 6 processes that grew the metal, it grew it in 3, but all of those are just old cases with one more dose. In 6 that grew an oxide or a nitride, it grew no metal, but nothing else either. For 7 precursors, its temperatures of decomposition were a mean 219 K from the published ones (42% of the absolute temperature; +162 K with its sign), or 120 K (23%; +40 K) if their carbon can become graphite, against 85 K for guessing their median. Many of the published ones are only upper bounds, and one is disputed. On the old cases, which are no test of the changes, it grew the metal in 19 of the 24 that did (RPBE in 4, and rev-vdW-DF2 in 2 if every adsorbate crowds every other), and wrongly in 3 of the 11 that didn't. It was off by 78 K (16%; +58 K) in 18 lowest reported temperatures of growth, against 47 K for guessing, and by 267 K (50%; +255 K) in 8 of decomposition, or 126 K (24%; +37 K) with graphite, against 86 K. Temperatures outside 50 to 650 °C count as those ends, and without graphite 9 of the 15 precursors didn't decompose below 650 °C. Most of the processes that grew the metal burn the ligands of Ru, Rh or Ir, and none confirms the model's growth from a chloride, or of a silicide or an aluminide.", "The model also missed our pass mark on published processes for Co, Cu, Ni, Pt, W and four nitrides, with no silicide or aluminide among them. They were listed beforehand, but the model was then changed after runs on closely related cycles, and a few weren't calculated. In rev-vdW-DF2 it grew the metal in 13 of 15 that did (7 if every adsorbate crowds every other, and 4 in RPBE), though two of those were only a Cu precursor's own decomposition. The count stayed at 13 until more of nitrogen's steps were added, which made it 14, but that came after these results had been seen, so the gain is no test. It grew the metal in just 2 of 12 more that had been set aside as poorer tests. It grew a conducting nitride in 2 of 10 that did, and only from 450 °C. Of 28 that gave an oxide, another nitride or nothing, it wrongly grew the conductor in 11 (4 with that crowding), and nothing in 14. With O₂ or O₃ as the only co-reactant, all 12 processes of Co, Cu, Ni and W really gave oxides, but it gave the metal in 7. It was off by a mean 122 K (23% of the absolute temperature; +89 K with its sign) in 11 lowest reported temperatures of growth, most of all on the nitrides, against 79 K for guessing their median. In 11 temperatures of decomposition, many only bounds and none on Cu or Ni, it was off by 264 K (51%; +264 K), or 135 K (26%; +84 K) with graphite, against 66 K. Those figures count as 650 °C the 2 that didn't grow below that, and the 7 that didn't decompose (1 with graphite).", "Against the tabulated enthalpies of 26 whole reactions of 12 precursors (halides, carbonyls and RuO₄), for each molecule of precursor, the mean absolute error was 1.57 eV (47% of the mean size) in rev-vdW-DF2, 1.59 (47%) in r²SCAN+rVV10, 1.94 (57%) in optB88-vdW and 1.76 (52%) in RPBE. Every one was too far uphill in every method, so the methods' spread doesn't show this error. VASP repeated three of them in all but RPBE, and was a further 0.05 to 0.36 eV uphill (2% to 13% of the error). In rev-vdW-DF2, 93 differences between them of over 0.3 eV (5.1 on average) were 15% off, and 95% had the right sign. So rev-vdW-DF2 missed our pass mark (0.5 eV and 15%). For 3 that burn two precursors' ligands, the mean absolute error was 5.53 eV (8.9% of the mean size) in rev-vdW-DF2, 4.46 (7.1%) in r²SCAN+rVV10, 5.67 (9.1%) in optB88-vdW and 4.88 (7.8%) in RPBE. So rev-vdW-DF2 missed our pass mark (the same).", "Against 15 barriers of small molecules on Ru, Rh, Ir and NiAl, derived from measurements (three are those of functionals that match molecular beams, one of them RPBE), the mean absolute error was 0.41 eV (46% of the mean size) in rev-vdW-DF2, 0.50 (55%) in r²SCAN+rVV10, 0.35 (39%) in optB88-vdW and 0.16 (18%) in RPBE. On average rev-vdW-DF2 put the 7 from the gas 0.56 eV (77%) too low, the 5 splittings on the surface 0.29 eV (31%) too low and the 3 recombinations 0.28 eV (22%) too high. In rev-vdW-DF2, 29 differences between them of over 0.2 eV (0.87 on average) were 58% off, and 86% had the right sign. So rev-vdW-DF2 missed our pass mark (0.2 eV and 25%, with differences under 50% off and 85% right in sign). RPBE met it. Trends between faces are barely tested. No measured case had a halogen, a precursor or a large ligand, or was on Mo or a silicide.", "Against 9 binding energies of H, O and small molecules on Ru, Rh and Ir, derived from measurements, the mean absolute error was 0.33 eV (29% of the mean size) in rev-vdW-DF2, 0.49 (43%) in r²SCAN+rVV10, 0.33 (29%) in optB88-vdW and 0.29 (25%) in RPBE. In rev-vdW-DF2, all of them were too strong. RPBE's error is mostly that of NH₃ and two alkanes, which it binds too weakly or not at all. In rev-vdW-DF2, 7 differences between them of over 0.2 eV (0.61 on average) were 25% off, and 100% had the right sign. So rev-vdW-DF2 missed our pass mark (0.2 eV and 25%, with differences under 50% off and 85% right in sign). Trends between faces are barely tested. No measured case had a halogen, a precursor or a large ligand, or was on Mo or a compound."], "this_network": {"fragments": 43, "steps": {"with a saddle": 61, "with no saddle on their lowest proposed path": 2, "with an estimated top": 3, "dropped, since a fragment of theirs falls apart by itself": 1, "left out for want of a value": 1}, "layers": 11, "left_out": ["CH3OH* → CH3* + OH*"]}, "how_steps_are_given": "Each functional's list is the reaction energy and the barrier (electronic, in eV), and log10 of the rate constant per second at 200, 300 and 400 °C. All are for the bare face, and count from reactants that lie apart, so crowding changes them. A rate is the constant times each reactant's coverage, and a landing's is for one site at its dose's pressure. The bonds and the prefactor are rev-vdW-DF2's, and the prefactor goes with the electronic barrier at 300 °C. The lists of fastest steps rank only scissions, chosen transfers and desorption, and not additions or most other reverse steps, which may be faster.", "cycle": {"simulation": "rev-vdW-DF2's at 100 °C", "outcome": "self-limited growth", "its last cycle's balance for each Pt atom, to two figures, without traces but with side reactions, which an endless supply of gas can make huge": "1.4 PtF6(g) + 83 HCHO(g) → Pt(s) + 0.42 PtF4(g) + 83 CO(g) + 80 H2(g) + 6.8 HF(g)", "doubt": "For its gases to leave at 100 °C, the model's crowding has to weaken their binding: PtF4's by at least 1.4 eV. On a real face they may stay, or react in another way.", "route": "One closed route along that cycle's net flows, for one unit of Pt. Others run beside it, so its net reaction needn't be the balance.", "net": {"reaction": "PtF6(g) + 3 HCHO(g) → Pt(s) + 3 CO(g) + 6 HF(g)", "electronic energy, and free energy at 200, 300 and 400 °C with each gas at 1 bar, in eV": {"rev-vdW-DF2": [-7.33, -10.76, -11.45, -12.13], "r²SCAN+rVV10": [-7.4, -10.82, -11.51, -12.2], "optB88-vdW": [-7.16, -10.58, -11.27, -11.96], "RPBE": [-7.53, -10.95, -11.64, -12.33]}, "agreement": "The functionals agree on the sign at 300 °C, where they differ by up to 0.37 eV, or 3% of its mean size.", "by_other_methods": {"about": "Enthalpy at 298 K, partly from measurement. The gases and the solid's free atoms are in each method, in Gaussians, with rev-vdW-DF2's vibrations. The atoms condense by their elements' measured enthalpies of sublimation (CRC Handbook, 2000), and a compound forms from its elements in rev-vdW-DF2. It has no spin–orbit coupling, whose lowering of a heavy atom would put deposition further downhill. No rate or simulation uses it. Against the tabulated enthalpies of 12 reductions of gaseous halides and oxides by H₂, the mean absolute error was 0.46 eV (20% of the mean size) in ωB97M-V, 0.55 (23%) in ωB97M(2) and 0.35 (15%) in CCSD(T). So ωB97M-V missed our pass mark (0.5 eV and 15%). On the 26 reactions by which the slabs' methods were checked, the mean absolute error was 0.72 eV (21% of the mean size) in ωB97M-V, 0.85 (25%) in ωB97M(2) and 0.32 (9.4%) in CCSD(T). On the 3 that burn ligands, the mean absolute error was 1.68 eV (2.7% of the mean size) in ωB97M-V, 1.68 (2.7%) in ωB97M(2) and 0.32 (2.1%) in CCSD(T) (on the 1 that gave a value). No scored case had Rh or Ir.", "enthalpy_at_25_°C_eV": {"CCSD(T)": -11.59, "ωB97M-V": -11.19, "ωB97M(2)": -10.78}}}, "doses": [{"dose": "PtF6", "sum": "PtF6(g) → PtF6*", "steps": [{"step": "PtF6(g) → PtF6*", "rev-vdW-DF2": [-3.24, 0.0, 3.7, 3.6, 3.6], "r²SCAN+rVV10": [-4.02, 0.0, 3.7, 3.6, 3.6], "optB88-vdW": [-3.43, 0.0, 3.7, 3.6, 3.6], "RPBE": [-2.19, 0.0, 3.7, 3.6, 3.6]}]}, {"dose": "HCHO", "sum": "PtF6* + 3 HCHO(g) → Pt(s) + 3 CO(g) + 6 HF(g)", "steps": [{"step": "PtF6* → PtF5* + F*", "rev-vdW-DF2": [-0.27, 0.89, 3.9, 5.5, 6.7], "r²SCAN+rVV10": [-0.34, 0.94, 3.4, 5.1, 6.4], "optB88-vdW": [-0.25, 0.87, 4.1, 5.7, 6.9], "RPBE": [0.0, 0.94, 3.4, 5.1, 6.4], "bonds_at_the_saddle": "Pt–F 2.61 Å", "log10_prefactor": 13.4}, {"step": "PtF5* → PtF4* + F*", "rev-vdW-DF2": [-0.47, 0.52, 7.6, 8.5, 9.2], "r²SCAN+rVV10": [-0.53, 0.6, 6.8, 7.9, 8.6], "optB88-vdW": [-0.47, 0.52, 7.6, 8.6, 9.2], "RPBE": [-0.43, 0.59, 6.8, 7.9, 8.7], "bonds_at_the_saddle": "Pt–F 2.41 Å", "log10_prefactor": 13.1}, {"step": "PtF4* → PtF3* + F*", "rev-vdW-DF2": [-0.02, 0.63, 6.2, 7.3, 8.2], "r²SCAN+rVV10": [0.02, 0.65, 6.0, 7.2, 8.0], "optB88-vdW": [0.05, 0.69, 5.6, 6.9, 7.8], "RPBE": [-0.09, 0.68, 5.6, 6.9, 7.8], "bonds_at_the_saddle": "Pt–F 2.40 Å", "log10_prefactor": 12.9}, {"step": "PtF3* → PtF2* + F*", "rev-vdW-DF2": [0.32, 0.92, 3.0, 4.7, 5.9], "r²SCAN+rVV10": [0.26, 0.87, 3.6, 5.2, 6.3], "optB88-vdW": [0.32, 0.91, 3.2, 4.8, 6.0], "RPBE": [0.42, 1.13, 0.8, 2.9, 4.3], "bonds_at_the_saddle": "Pt–F 2.33 Å", "log10_prefactor": 12.8}, {"step": "HCHO(g) → HCHO*", "times": "3", "rev-vdW-DF2": [-0.72, 0.0, 5.2, 5.1, 5.1], "r²SCAN+rVV10": [-1.04, 0.0, 5.2, 5.1, 5.1], "optB88-vdW": [-0.66, 0.0, 5.2, 5.1, 5.1], "RPBE": [0.12, 0.12, -1.4, -0.9, -0.6]}, {"step": "PtF2* → PtF* + F*", "rev-vdW-DF2": [-0.01, 0.28, 10.3, 10.8, 11.2], "r²SCAN+rVV10": [0.13, 0.45, 8.5, 9.3, 9.9], "optB88-vdW": [0.04, 0.3, 10.1, 10.7, 11.1], "RPBE": [-0.24, 0.06, 12.6, 12.7, 12.8], "bonds_at_the_saddle": "Pt–F 2.04 Å", "log10_prefactor": 13.3}, {"step": "HCHO* → HCO* + H*", "times": "3", "rev-vdW-DF2": [-0.7, 0.16, 12.1, 12.2, 12.3], "r²SCAN+rVV10": [-0.68, 0.19, 11.8, 12.0, 12.1], "optB88-vdW": [-0.68, 0.2, 11.7, 11.9, 12.1], "RPBE": [-0.94, 0.12, 12.5, 12.6, 12.6], "bonds_at_the_saddle": "C–H 1.22 Å", "log10_prefactor": 13.7}, {"step": "HCO* → CO* + H*", "times": "3", "rev-vdW-DF2": [-1.01, 0.27, 10.5, 10.8, 11.0], "r²SCAN+rVV10": [-1.18, 0.26, 10.6, 10.9, 11.1], "optB88-vdW": [-0.87, 0.32, 9.9, 10.3, 10.6], "RPBE": [-0.85, 0.33, 9.9, 10.3, 10.6], "bonds_at_the_saddle": "C–H 1.26 Å", "log10_prefactor": 13.2}, {"step": "PtF* + H* → Pt* + HF*", "note": "Its top is the highest of several saddles.", "rev-vdW-DF2": [0.43, 0.51, 6.8, 7.7, 8.4], "r²SCAN+rVV10": [0.52, 0.56, 6.2, 7.2, 8.0], "optB88-vdW": [0.38, 0.44, 7.4, 8.3, 8.8], "RPBE": [0.33, 0.6, 5.8, 6.9, 7.7], "bonds_at_the_saddle": "Pt–F 2.07 Å, F–H 1.43 Å", "log10_prefactor": 12.2}, {"step": "CO* → CO(g)", "times": "3", "rev-vdW-DF2": [1.92, 1.92, -3.7, -0.2, 2.2], "r²SCAN+rVV10": [2.15, 2.15, -6.1, -2.2, 0.5], "optB88-vdW": [1.82, 1.82, -2.6, 0.7, 2.9], "RPBE": [1.41, 1.41, 1.8, 4.3, 6.0], "log10_prefactor": 16.7}, {"step": "F* + H* → HF*", "times": "5", "rev-vdW-DF2": [-0.49, 0.27, 9.8, 10.3, 10.7], "r²SCAN+rVV10": [-0.3, 0.38, 8.5, 9.3, 9.8], "optB88-vdW": [-0.53, 0.24, 10.1, 10.5, 10.8], "RPBE": [-0.74, 0.28, 9.7, 10.2, 10.6], "bonds_at_the_saddle": "F–H 1.50 Å", "log10_prefactor": 12.6}, {"step": "HF* → HF(g)", "times": "6", "rev-vdW-DF2": [0.17, 0.17, 11.4, 11.6, 11.7], "r²SCAN+rVV10": [0.24, 0.24, 10.7, 11.0, 11.2], "optB88-vdW": [0.19, 0.19, 11.2, 11.4, 11.5], "RPBE": [0.03, 0.03, 12.9, 12.9, 12.8], "log10_prefactor": 13.1}, {"step": "Pt* → Pt(s)", "reaction_energy_eV": {"rev-vdW-DF2": -1.16, "r²SCAN+rVV10": -1.13, "optB88-vdW": -1.11, "RPBE": -1.03}}]}]}, "competing_reactions": {"fastest_steps_of_each_reactant_and_ligand": {"PtF6*": [{"step": "PtF6* + H* → PtF5* + HF*", "note": "Its top isn't a converged saddle, but is held where a learned potential's was.", "rev-vdW-DF2": [-0.76, 0.47, 8.3, 9.1, 9.7], "r²SCAN+rVV10": [-0.64, 0.62, 6.7, 7.8, 8.6], "optB88-vdW": [-0.78, 0.45, 8.5, 9.3, 9.9], "RPBE": [-0.73, 0.44, 8.6, 9.4, 9.9], "log10_prefactor": 13.3}, {"step": "PtF6* → PtF5* + F*", "values": "as above"}, {"step": "PtF6* → PtF6(g)", "rev-vdW-DF2": [3.24, 3.24, -16.8, -11.0, -6.9], "r²SCAN+rVV10": [4.02, 4.02, -25.1, -17.8, -12.7], "optB88-vdW": [3.43, 3.43, -18.8, -12.6, -8.3], "RPBE": [2.19, 2.19, -5.6, -1.7, 1.0], "log10_prefactor": 17.5}], "HCHO*": [{"step": "HCHO* → HCO* + H*", "values": "as above"}, {"step": "HCHO* → HCHO(g)", "rev-vdW-DF2": [0.72, 0.72, 10.7, 11.8, 12.5], "r²SCAN+rVV10": [1.04, 1.04, 7.2, 8.9, 10.1], "optB88-vdW": [0.66, 0.66, 11.2, 12.2, 12.9], "RPBE": [-0.12, 0.0, 13.0, 13.1, 13.1], "log10_prefactor": 18.1}, {"step": "HCHO* → CH2* + O*", "rev-vdW-DF2": [0.19, 1.49, -2.0, 0.7, 2.6], "r²SCAN+rVV10": [0.08, 1.54, -2.5, 0.3, 2.2], "optB88-vdW": [0.22, 1.49, -2.0, 0.7, 2.6], "RPBE": [0.25, 1.53, -2.4, 0.4, 2.3], "bonds_at_the_saddle": "C–O 2.24 Å", "log10_prefactor": 13.8}]}, "the_precursor_alone": {"about": "One dose and purge of the precursor on the clean face at 400 °C, in rev-vdW-DF2's simulation.", "gases_given_off_less_taken_up_per_nm2": {"PtF6(g)": -9.5, "PtF4(g)": 8.7, "PtF5(g)": 1.8, "F2(g)": 0.99, "F(g)": 0.069}, "left_on_each_nm2": {"PtF3*": 2.5, "F*": 1.5, "PtF4*": 0.61, "PtF*": 0.083}, "doubt": "For its gases to leave at 400 °C, the model's crowding has to weaken their binding: F2's by at least 1.7 eV. On a real face they may stay, or react in another way.", "one_of_its_routes": "1/4 Pt(s) + PtF6(g) → PtF5(g) + 1/4 PtF4(g)", "steps": [{"step": "PtF6(g) → PtF6*", "values": "as above"}, {"step": "PtF6* → PtF5* + F*", "values": "as above"}, {"step": "PtF5* → PtF5(g)", "rev-vdW-DF2": [3.57, 3.57, -19.2, -12.8, -8.3], "r²SCAN+rVV10": [4.24, 4.24, -26.5, -18.8, -13.4], "optB88-vdW": [3.69, 3.69, -20.6, -13.9, -9.3], "RPBE": [2.23, 2.23, -5.0, -1.1, 1.7], "log10_prefactor": 18.6}, {"step": "Pt(s) → Pt*", "times": "1/4", "reaction_energy_eV": {"rev-vdW-DF2": 1.16, "r²SCAN+rVV10": 1.13, "optB88-vdW": 1.11, "RPBE": 1.03}}, {"step": "Pt* + F* → PtF*", "times": "1/4", "rev-vdW-DF2": [-0.92, 0.17, 10.7, 11.0, 11.2], "r²SCAN+rVV10": [-0.82, 0.13, 11.1, 11.4, 11.5], "optB88-vdW": [-0.91, 0.17, 10.7, 11.0, 11.2], "RPBE": [-1.07, 0.26, 9.8, 10.3, 10.6], "bonds_at_the_saddle": "Pt–F 4.72 Å", "log10_prefactor": 12.5}, {"step": "PtF* + F* → PtF2*", "times": "1/4", "rev-vdW-DF2": [0.01, 0.29, 9.1, 9.6, 10.0], "r²SCAN+rVV10": [-0.13, 0.33, 8.7, 9.3, 9.7], "optB88-vdW": [-0.04, 0.26, 9.4, 9.9, 10.2], "RPBE": [0.24, 0.31, 8.9, 9.5, 9.9], "bonds_at_the_saddle": "Pt–F 2.04 Å", "log10_prefactor": 12.2}, {"step": "PtF2* + F* → PtF3*", "times": "1/4", "rev-vdW-DF2": [-0.32, 0.6, 6.1, 7.2, 8.0], "r²SCAN+rVV10": [-0.26, 0.61, 6.0, 7.1, 7.9], "optB88-vdW": [-0.32, 0.59, 6.2, 7.3, 8.0], "RPBE": [-0.42, 0.71, 4.9, 6.2, 7.2], "bonds_at_the_saddle": "Pt–F 2.33 Å", "log10_prefactor": 12.5}, {"step": "PtF3* + F* → PtF4*", "times": "1/4", "rev-vdW-DF2": [0.02, 0.65, 5.4, 6.6, 7.4], "r²SCAN+rVV10": [-0.02, 0.63, 5.6, 6.8, 7.6], "optB88-vdW": [-0.05, 0.64, 5.6, 6.7, 7.6], "RPBE": [0.09, 0.77, 4.1, 5.5, 6.6], "bonds_at_the_saddle": "Pt–F 2.40 Å", "log10_prefactor": 12.3}, {"step": "PtF4* → PtF4(g)", "times": "1/4", "rev-vdW-DF2": [2.74, 2.74, -11.7, -6.8, -3.4], "r²SCAN+rVV10": [3.36, 3.36, -18.2, -12.2, -7.9], "optB88-vdW": [2.87, 2.87, -13.0, -7.9, -4.3], "RPBE": [1.48, 1.48, 1.7, 4.3, 6.1], "log10_prefactor": 17.3}]}, "by_thermodynamics": {"about": "Each reactant's most favourable overall reaction by itself or with the film, whatever its rate, among the calculated solids and this network's gases, by rev-vdW-DF2's free energy at 300 °C.", "PtF6": {"reaction": "1/2 Pt(s) + PtF6(g) → 3/2 PtF4(s)", "electronic energy, and free energy at 200, 300 and 400 °C with each gas at 1 bar, in eV": {"rev-vdW-DF2": [-2.08, -0.97, -0.75, -0.54], "r²SCAN+rVV10": [-2.85, -1.74, -1.52, -1.31], "optB88-vdW": [-2.51, -1.4, -1.18, -0.97], "RPBE": [-0.98, 0.13, 0.35, 0.56]}, "agreement": "The functionals disagree on the sign at 300 °C, where they differ by up to 1.87 eV, or 197% of its mean size."}, "HCHO": {"reaction": "HCHO(g) → 1/2 CO2(g) + 1/2 CH4(g)", "electronic energy, and free energy at 200, 300 and 400 °C with each gas at 1 bar, in eV": {"rev-vdW-DF2": [-1.35, -1.21, -1.19, -1.17], "r²SCAN+rVV10": [-1.45, -1.31, -1.29, -1.28], "optB88-vdW": [-1.33, -1.19, -1.17, -1.15], "RPBE": [-1.36, -1.22, -1.21, -1.19]}, "agreement": "The functionals agree on the sign at 300 °C, where they differ by up to 0.12 eV, or 10% of its mean size."}}, "decomposition_in_the_gas": {"method": "Single points in Gaussian bases in our DFT code, on PBE0-D3(BJ) structures, for the single steps that a search with the learned potential OrbMol-v2 found likeliest. Saddles have transition-state theory's rates, and bonds that break without one a ceiling, from rejoining at every collision. The rates are for 10 Pa of the vapour in 100 Pa of N2, and are forward ones alone, so less is lost where the products rejoin. Surfaces, chains and routes of several steps aren't counted, and can be far faster. Against 5 measured rates of silanes' and aluminium alkyls' eliminations at high pressure, the rates were off by a mean factor of 18.1 in ωB97M-V, 19.8 in PBE0-D3(BJ) and 86.0 in r²SCAN-D4. As free-energy barriers, in ωB97M-V, 8 differences between them of over 0.2 eV (0.68 on average) were 29% off, and 100% had the right sign. So ωB97M-V missed our pass mark (tenfold, with differences under 50% off and 85% right in sign). No transition metal's rate was checked, nor the slowing at low pressure. These rates aren't in the simulation.", "PtF6": {"fastest_at_400_°C": "PtF6 → PtF5 + F", "log10 of a ceiling on the calculated channels' forward rate per second at 200, 300 and 400 °C": {"ωB97M-V": [-3.0, -0.1, 1.7], "PBE0-D3(BJ)": [-5.3, -1.9, 0.3], "r²SCAN-D4": [-11.3, -6.4, -3.2], "ωB97M(2)": [-4.5, -1.3, 0.8], "CCSD(T)": [-3.0, -0.2, 1.7]}}, "HCHO": {"fastest_at_400_°C": "HCHO → CO + H2", "log10 of the calculated channels' forward rate per second at 200, 300 and 400 °C": {"ωB97M-V": [-27.2, -20.6, -16.0], "PBE0-D3(BJ)": [-26.6, -20.1, -15.5], "r²SCAN-D4": [-25.1, -18.9, -14.5], "ωB97M(2)": [-28.1, -21.3, -16.5], "CCSD(T)": [-27.1, -20.5, -15.9]}}}}, "simulated_growth": {"about": "Simulated every 25 °C. Growth is the metal's atoms a nm² in the last cycle, and counts from 0.15. It's unlimited, as in chemical vapour deposition, if it's over 30 or if a dose of the precursor by itself still deposits over a quarter as much after 200 to 1,900 s of it, on the shared steps, which lack any traps or routes that this cycle's add. That deposit may then still be changing, by tenfold or more. What one reactant deposits otherwise is named at about that share, and etching is a net loss of the metal. Such rates assume an endless supply of gas. Self-limited growth needn't be saturated, since the cycle may clear the residues that stop a reactant by itself. A window is where growth is self-limited, the metal's share of the deposit is within 9 at.% of the film's, the precursor doesn't go on depositing with its residues, and no foreign solid is named. One is named only if it's favoured at the end of every dose (in unlimited growth, of the precursor's), among the elements and the incomplete set of compounds, nearly all binary, that were calculated. The face also has to hold over one atom a nm² of each of its foreign elements, even if only in whole ligands, so a solid may be favoured within a window too. Of several, the one that gains most for each of its atoms is named, though another may be more stable. Where the cycles swing, and no solid passes that test in all of them, one that passes it in over half of them is named. All four functionals put every checked deposition from a halide, a carbonyl or RuO4 too far uphill, by about half of its enthalpy's mean size, so a lack of growth, or etching, may be false even where they agree.", "doubt": "PtF4 or PtF5 leaves as fast as its vapour pressure in the model allows at 50 to 75 °C in rev-vdW-DF2; 175 to 225 °C in r²SCAN+rVV10; 100 to 150 °C in optB88-vdW. That rate is an upper bound, and the pressure can be several powers of ten off, so any etching, onset or end of growth there is unsure. At 125 to 150 °C in r²SCAN+rVV10 the cycles don't settle, but swing, and their mean is given. Such swings need the model's uniform layer, and may not be real.", "rev-vdW-DF2": {"outcomes": {"50 °C": "no growth of Pt, with solid PtF4 favoured", "75 to 125 °C": "self-limited growth", "150 to 300 °C": "no growth of Pt", "325 to 550 °C": "etching", "575 to 650 °C": "etching, with solid C favoured"}, "°C": [100, 150, 200, 250, 300, 350, 400], "Pt in a cycle": [3.2, 0.022, 0, 0, 0, -0.44, -0.9], "Pt from the precursor alone": [0, 0, 0, 0, 0, -4.3, -4.1], "at_50_°C_where_the_cycles_give_no_growth": {"left_on_each_nm2": {"F*": 4.4, "PtF6*": 3.0}}}, "r²SCAN+rVV10": {"outcomes": {"50 to 75 °C": "no growth of Pt, with solid PtF4 favoured", "100 °C": "no growth of Pt", "125 to 225 °C": "self-limited growth", "250 to 300 °C": "no growth of Pt", "325 to 625 °C": "etching", "650 °C": "etching, with solid C favoured"}, "°C": [100, 150, 200, 250, 300, 350, 400], "Pt in a cycle": [0, 0.63, 3.1, 0, 0, -0.2, -0.29], "Pt from the precursor alone": [0, 0, 0, 0, 0, -4.1, -4.1], "where_the_layer_swings_from_cycle_to_cycle_so_that_the_last_ones'_mean_is_given": "125 to 150 °C", "at_100_°C_where_the_cycles_give_no_growth": {"left_on_each_nm2": {"PtF3*": 4.0, "PtF6*": 0.42, "PtF4*": 0.11}, "most_limiting_step": "PtF* → Pt* + F*, in the dose and purge of PtF6. Its barrier on the bare face is 0.95 eV. Made ten times faster both ways, it raises the growth a few cycles later from 3.2e-05 to 0.00015, the most of 9 tried that pile up no residue. Over the last 20 of 200 more cycles the mean growth is 0.00011 with that haste, and 1.9e-05 without. It makes a bare adatom, which real growth may not need."}}, "optB88-vdW": {"outcomes": {"50 to 100 °C": "no growth of Pt, with solid PtF4 favoured", "125 to 175 °C": "self-limited growth", "200 to 275 °C": "no growth of Pt", "300 to 650 °C": "etching"}, "°C": [100, 150, 200, 250, 300, 350, 400], "Pt in a cycle": [0, 2.5, 0, 0, -0.16, -0.32, -0.71], "Pt from the precursor alone": [0, 0, 0, 0, -4.0, -4.2, -4.2], "at_100_°C_where_the_cycles_give_no_growth": {"left_on_each_nm2": {"PtF6*": 3.4, "F*": 2.6}}}, "RPBE": {"outcomes": {"50 to 100 °C": "no growth of Pt, with solid PtF4 favoured", "125 to 650 °C": "etching"}, "°C": [100, 150, 200, 250, 300, 350, 400], "Pt in a cycle": [0, -2.2, -3.3, -9.0, -210, -3300, -47000], "Pt from the precursor alone": [0, 0, -0.11, -10, -220, -3400, -47000], "at_100_°C_where_the_cycles_give_no_growth": {"left_on_each_nm2": {"F*": 13}}}, "rev-vdW-DF2, if every adsorbate crowds every other": {"50 to 100 °C": "no growth of Pt, with solid PtF4 favoured", "125 °C": "self-limited growth", "150 to 300 °C": "no growth of Pt", "325 to 550 °C": "etching", "575 to 650 °C": "etching, with solid C favoured"}, "rev-vdW-DF2, if a metal atom can join or leave the film with one halogen, as at a kink": {"50 °C": "no growth of Pt, with solid PtF4 favoured", "75 to 100 °C": "self-limited growth", "125 to 550 °C": "etching", "575 to 650 °C": "etching, with solid C favoured"}}, "one_simulated_cycle": {"about": "Cycle 3 of rev-vdW-DF2's simulation at 100 °C, on each nm². Only the largest amounts are given.", "doses": [{"dose": "PtF6", "gases_given_off_less_taken_up": {"CO(g)": 7.8, "PtF6(g)": -4.5, "PtF4(g)": 1.3, "HF(g)": 0.018}, "left_after_its_purge": {"PtF6*": 3.2, "F*": 2.7}}, {"dose": "HCHO", "gases_given_off_less_taken_up": {"HCHO(g)": -260, "CO(g)": 260, "H2(g)": 250, "HF(g)": 22}, "left_after_its_purge": {"CO*": 7.8}}]}, "simulated_window_up_to_400_°C": {"rev-vdW-DF2": "75 to 125 °C", "r²SCAN+rVV10": "125 to 225 °C", "optB88-vdW": "125 to 175 °C", "RPBE": "none", "agreement": "The functionals disagree on whether there is one.", "rev-vdW-DF2, if every adsorbate crowds every other": "125 °C", "rev-vdW-DF2, if the steps whose tops weren't found have no barrier": "75 to 125 °C", "rev-vdW-DF2, if a metal atom can join or leave the film with one halogen, as at a kink": "75 to 100 °C", "caveat": "Within rev-vdW-DF2's window, a long dose of the precursor by itself favours solid PtF5. It might go on decomposing on that solid, which the model can't show, so a real window may end far lower.", "solids_within_a_cycle": "At 100 °C rev-vdW-DF2 favours solid PtF4 after PtF6, by 0.26 eV an atom. The model keeps such atoms on top, for another dose to remove, so a real film may be less pure, or that solid."}}